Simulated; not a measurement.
{"formula": "NbPd9Sn2", "space_group": "P4/mmm", "property": "Bader charges", "method": {"name": "r²SCAN, with Bader's analysis of the density", "program": "our DFT code", "known_error": "In our tests on over 100 crystals, our DFT code's and VASP's mean charges of an element differed by 0.01 e in the median, and by about 0.3 e at most, in perchlorates, where our DFT code's match a calculation with all the electrons."}, "notes": ["Sites are numbered by element in the order of the structure's list, and are given only where an element's atoms differ by 0.05 e or more.", "A Bader charge is not an oxidation state: in a salt it's usually smaller, and in an alloy it also counts how the atoms share the space.", "Our own script averages the atoms' charges, and gives any maximum of the density on a bond between two like atoms of a non-metal or metalloid to those atoms.", "Electrons between the atoms, as in an electride, count as an atom's unless the density has a maximum there.", "The values leave out spin–orbit coupling."], "structure": {"cell": {"a": 3.975, "c": 11.977}, "sites": [["Nb", "1a", 0, 0, 0], ["Pd", "1c", 0.5, 0.5, 0], ["Pd", "2e", 0, 0.5, 0.5], ["Pd", "2h", 0.5, 0.5, 0.3291], ["Pd", "4i", 0, 0.5, 0.1586], ["Sn", "2g", 0, 0, 0.335]], "relaxed_in": "r²SCAN", "starting_structure": "a calculated one from the Alexandria database"}, "values": {"mean_charges_e": {"Nb": 1.54, "Pd": -0.35, "Sn": 0.81}, "charges_of_unlike_sites_e": {"Pd1": -0.43, "Pd2": -0.3, "Pd3": -0.32, "Pd4": -0.37}, "mean_basin_volumes_Å3": {"Nb": 12.7, "Pd": 16.1, "Sn": 15.8}}, "ground_state": {"method": "r²SCAN", "program": "our DFT code", "energy_above_hull_meV_per_atom": 7, "magnetic_order": "none"}, "run_times": {"this_property": ["Our DFT code, r²SCAN single point with Bader charges (12 atoms, 486 k-points): 43 s on 4 vCPUs (AMD EPYC)."]}}